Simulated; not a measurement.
{"formula": "Li2AgCl3", "space_group": "Fdd2", "property": "spin–orbit splittings at the band edges", "method": {"name": "r²SCAN with spin–orbit coupling", "program": "dft", "known_error": "In our tests on 11 semiconductors with no atom heavier than tellurium, r²SCAN's split-off energies were typically 5% under the measured ones (in Carrier and Wei, arXiv:cond-mat/0403409), while its gaps are usually too narrow, and its spin splittings have had only one test against measurement (Sakano et al., arXiv:1205.3005)."}, "notes": ["The bands, and so the gap, were made self-consistent with spin–orbit coupling, with no atom moved.", "Coordinates of k are in the reciprocal axes of the conventional cell.", "The remaining notes are on the crystal's structure and ground state.", "r²SCAN puts Cu's and Ag's filled d levels too high, so such a compound's gap is typically 1 to 2 eV too narrow, and can close."], "values": {"r²SCAN_gap_without_the_coupling_eV": 3.63, "r²SCAN_gap_with_the_coupling_eV": 3.59, "valence_top_at": "near k = (0.04, 0.13, 0.04)", "conduction_bottom_at": "Γ", "valence_spin_splitting_meV": 7, "valence_spin_splitting_coefficient_α_eV_Å": 0.1, "conduction_spin_splitting_meV": 0, "conduction_spin_splitting_coefficient_α_eV_Å": "under 0.05"}, "structure": {"cell": {"a": 8.006, "b": 24.004, "c": 11.123}, "sites": [["Li", "8a", 0, 0, -0.001], ["Li", "8a", 0, 0, 0.5], ["Li", "16b", 0.0005, 0.1648, 0.4983], ["Ag", "16b", 0.0063, 0.3295, 0.4966], ["Cl", "16b", 0.0016, 0.2412, 0.3637], ["Cl", "16b", 0.0159, 0.0789, 0.8746], ["Cl", "16b", 0.0183, 0.4179, 0.8815]], "relaxed_in": "r²SCAN", "starting_structure": "a calculated one from the Alexandria database"}, "ground_state": {"method": "r²SCAN", "program": "dft", "energy_above_hull_meV_per_atom": 19, "magnetic_order": "none"}, "notes_on_the_results": {"notes": ["Without the coupling, neither edge is a threefold level that lies clear of the other bands, so no split-off energy is given.", "Spins at the valence edge: the band's two branches lie 6.6 meV apart. The edge lies 0.052 Å⁻¹ from Γ, where time reversal makes them meet, and 1.1 meV higher than the band there. Near Γ they part by 2αk, with a linear coefficient α of 0.10 eV Å along [1 0 0] and next to nothing across it. The spins keep mostly to one axis, along [0 1 0]. Their component along it makes up 92% of their squared length, with each direction of k weighted by its splitting squared. Rashba's pattern makes up 22% of the spins' squared length, with the same weights.", "Spins at the conduction edge: the band's two branches lie within 1 meV of each other. Near Γ they have no splitting that is linear in k, or one with a coefficient under 0.05 eV Å."]}, "run_times": {"this_property": ["r²SCAN+SOC single point with band energies (24 atoms, 25 k-points, with a search for the band edges over many further k-points): 66 s on 16 vCPUs (AMD EPYC)."]}}